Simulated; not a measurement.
{"formula": "Na2NbF6", "space_group": "P4_2/mnm", "property": "band gap", "method": {"name": "HSE06, without phonons or spin–orbit coupling", "program": "dft", "known_error": "In our one test on a magnet of a 4d or 5d metal HSE06's gap was about 2 eV wider than the measured one, and in 44 magnetic insulators of 3d metals it missed by 0.7 eV on average."}, "notes": ["HSE06's band edges were sought on its k-mesh, at points where the ground state's bands lie at or near their edges, and where its own levels pointed to a narrower gap. So a place that symmetry doesn't fix is usually taken from those bands, and is only rough.", "An atomic sphere holds only a third to three quarters of a 4d or 5d ion's spin.", "Coordinates of k are in the reciprocal axes of the conventional cell.", "The remaining notes are on the crystal's structure and ground state.", "r²SCAN can choose the wrong magnetic order, or give one to a crystal that really has none."], "caution": "The crystal's structure or ground state is in some doubt; see the notes after the results.", "structure": {"cell": {"a": 4.997, "c": 10.28}, "sites": [["Na", "4e", 0, 0, 0.3326], ["Nb", "2a", 0, 0, 0], ["F", "4f", 0.275, 0.275, 0], ["F", "8j", 0.3142, 0.3142, 0.3517]], "relaxed_in": "r²SCAN", "starting_structure": "a measured one from the Crystallography Open Database"}, "values": {"band_gap_eV": 2.43, "gap_type": "direct", "valence_top_at": "near k = (0.32, 0.32, 0)", "conduction_bottom_at": "near k = (0.32, 0.32, 0)", "least_direct_gap_eV": 2.43, "sizes_of_the_largest_moments_within_atomic_spheres_μB": {"Nb": 0.48}}, "ground_state": {"method": "r²SCAN", "program": "dft", "energy_above_hull_meV_per_atom": 8, "band_gap_eV": 0.88, "magnetic_order": "ferromagnetic", "kind_of_order_is_decided_in_this_method": false}, "notes_on_the_results": {"notes": ["Both edges belong to the majority spin.", "The remaining notes are on the crystal's structure and ground state.", "The magnetic order is undecided, since the lowest states are too close to rank with confidence."]}, "run_times": {"this_property": ["HSE06 single point with band energies (18 atoms, 36 k-points, bands at 5 k-points, spin-polarised): 34 s on 16 vCPUs (AMD EPYC)."]}}